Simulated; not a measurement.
{"material": "PtGe2", "space_group": "Pnnm (58)", "method": "Plane-wave PAW DFT in our DFT code, on a perfect, fully ordered crystal, which may really be disordered, or stable only at another pressure or temperature. The main method, r²SCAN, relaxed it at 0 K within its space group, and searched its primitive cell for a lower electronic or magnetic state. Its Fermi surface is in r²SCAN, PBEsol, LAK (the meta-GGA of Lebeda, Aschebrock and Kümmel), HSE06 and r²SCAN with spin–orbit coupling, all from that structure and any moments, with no further search. Spin–orbit coupling is left out unless it's named. The interpolated bands were cut into sheets at a row of energies, for a thermal mean at 295 K, and Chambers's formula was summed over the electrons' semiclassical orbits on them, without magnetic breakdown. Except in any section on phonons, the scattering isn't calculated. Every state is assumed to have either the same mean free path λ or the same relaxation time, whose size then cancels from the weak-field Hall coefficient. In HSE06 and r²SCAN with spin–orbit coupling the sheets are the program's coarser ones, since the run with the usual ones failed. The Hall tensors for assumed scattering in HSE06 and r²SCAN with spin–orbit coupling, at 295 K, and any bands' parts of them, come instead from further runs, in which our own code summed the weak-field limit of Chambers's formula over the sheets' triangles, with no orbits. Those sheets were cut at the usual accuracy, though in HSE06 and r²SCAN with spin–orbit coupling without the program's optional refinement.", "definitions": "The Hall tensor R is that of E = (R B) × J, and is negative for electrons. Its mean is a third of its trace. The Hall density is 1/|eR|, from that mean, and counts the carriers only for a single round pocket. ρλ is the resistivity times an equal path, and its mean is that of the mean conductivity. The Hall mobility is the size of the mean R over the mean resistivity, so in an anisotropic metal it mixes directions. It's left out where the anisotropy is extreme, or puts it above the mobility for every choice of axes. The ballistic conductance is per area of the named plane. x lies along a, y in the plane of a and b, and z at right angles to both.", "tests": "Our tests, as shares of a Hall tensor's largest component (or of 0.5e-10 m³/C, if that is more), for assumed scattering: in the main method, finer meshes and sheets moved about 4,000 metals' tensors at 0 K by a median 0.3%, about one in 100 by over 10%, and the worst by 56%. Our own sum over the triangles stands in for the orbits where the usual sheets failed, where ρλ differs over tenfold between directions, or where the tensors at 0 and 295 K lie very far apart. In PBEsol, VASP with BoltzTraP2 repeated 131 cells of up to 8 atoms within a median 2.5% for equal paths and 5% for equal times, though a tenth were over about 20% off, and the worst 73%. The finer settings moved the mean transverse magnetoresistance at 100 T nm by a median 0.3% of itself and up to 20%, where it's over 0.001%. HSE06's k-mesh is twice as coarse as the others', and neither it nor the phonons' meshes were tested.", "lab_check": "Our Hall coefficients missed their lab check, which was fixed beforehand for equal paths. In 15 nonmagnetic compounds at room temperature, two of them silicides and none an aluminide, the main method's differed from the measured ones by a median 59%, with one sign wrong, and 5 of 14 elements' signs were wrong too. For equal times the compounds' differed by 57%, with no sign wrong. With the phonons' own scattering they differed by 39%, with no sign wrong, in the 14 that gave a value. Most of the measurements are of films or were read off figures, and three doubtful ones were left out. Other studies of three of our worst misses, which we looked for only afterwards, differ from those used by up to tenfold and lie nearer to ours, so these figures may overstate our errors up to twofold.", "series": ["The Ge–Pt system: Hall coefficients"], "with_the_phonons'_scattering": {"method": "The linearised Boltzmann equation was solved at 295 K, at each functional's own 0 K lattice and without spin–orbit coupling, with harmonic phonons and their couplings from density-functional perturbation theory. It leaves out thermal expansion, anharmonicity, defects and all other scattering. The mean free path is ρλ over the resistivity, averaged over three axes.", "by_method": {"r²SCAN": {"Hall_coefficient_1e-10_m3_C": {"field along a": 7.39, "field along b": 6.14, "field along c": 5.06, "mean": 6.2}, "resistivity_uohm_cm": {"along a": 32.0, "along b": 18.4, "along c": 39.6, "mean": 27.1}, "mean_free_path_nm": 6.06, "Hall_mobility_cm2_V_s": 23.0, "cell_lengths_A": [5.761, 6.227, 2.964]}}, "the_resistivity's_lab_check": "This method missed its lab check. At room temperature the main method differed from the measured phonon-limited resistivities of 10 compounds by a factor of 1.6 on average (7 too low). Studies of one compound can differ by 70%. It differed from 16 less certain values, most of which include defects' resistance, by a factor of 1.9 on average (15 too low)."}, "Hall_coefficient_at_295_K_for_assumed_scattering_1e-10_m3_C": {"r²SCAN": {"equal_mean_free_paths": {"field along a": 8.65, "field along b": 3.32, "field along c": 4.95, "mean": 5.64}, "equal_relaxation_times": {"field along a": 6.91, "field along b": 4.52, "field along c": 4.87, "mean": 5.44}}, "PBEsol": {"equal_mean_free_paths": {"field along a": 8.34, "field along b": 3.72, "field along c": 4.6, "mean": 5.55}, "equal_relaxation_times": {"field along a": 6.91, "field along b": 5.36, "field along c": 4.81, "mean": 5.7}}, "LAK": {"equal_mean_free_paths": {"field along a": 8.94, "field along b": 2.88, "field along c": 5.16, "mean": 5.66}, "equal_relaxation_times": {"field along a": 6.88, "field along b": 3.58, "field along c": 4.94, "mean": 5.13}}, "HSE06": {"equal_mean_free_paths": {"field along a": 8.44, "field along b": 2.67, "field along c": 4.45, "mean": 5.19}, "equal_relaxation_times": {"field along a": 6.65, "field along b": 2.84, "field along c": 4.02, "mean": 4.5}}, "r²SCAN with spin–orbit coupling": {"equal_mean_free_paths": {"field along a": 10.6, "field along b": 3.62, "field along c": 6.03, "mean": 6.75}, "equal_relaxation_times": {"field along a": 9.58, "field along b": 5.62, "field along c": 6.35, "mean": 7.18}}}, "its_mean_for_equal_paths": {"sign": "All 5 methods with a value have it positive, though they share that assumption.", "range_across_methods_1e-10_m3_C": 1.56, "as_percent_of_their_mean_size": 27.0}, "from_that_mean": {"r²SCAN": {"sign": "as of holes", "Hall_density_1e22_per_cm3": 1.11, "Hall_density_per_atom": 0.196, "Hall_mobility_for_each_nm_of_path_cm2_V_s": 3.35}, "PBEsol": {"sign": "as of holes", "Hall_density_1e22_per_cm3": 1.12, "Hall_density_per_atom": 0.199, "Hall_mobility_for_each_nm_of_path_cm2_V_s": 3.44}, "LAK": {"sign": "as of holes", "Hall_density_1e22_per_cm3": 1.1, "Hall_density_per_atom": 0.196, "Hall_mobility_for_each_nm_of_path_cm2_V_s": 3.22}, "HSE06": {"sign": "as of holes", "Hall_density_1e22_per_cm3": 1.2, "Hall_density_per_atom": 0.213, "Hall_mobility_for_each_nm_of_path_cm2_V_s": 3.04}, "r²SCAN with spin–orbit coupling": {"sign": "as of holes", "Hall_density_1e22_per_cm3": 0.925, "Hall_density_per_atom": 0.164, "Hall_mobility_for_each_nm_of_path_cm2_V_s": 3.62}}, "by_band_in_r²SCAN_for_equal_paths": {"about": "The bands near the Fermi level, upwards in energy, but for those with next to no part. Two that a screw axis sticks together on a face of the zone count as one.", "bands": [{"percent_of_the_conductivity": 64.0, "part_of_the_mean_Hall_coefficient_1e-10_m3_C": 8.73}, {"percent_of_the_conductivity": 36.0, "part_of_the_mean_Hall_coefficient_1e-10_m3_C": -3.09}]}, "magnetoresistance": {"about": "The rise of the resistivity in a field, in % and to no finer than 0.001, for equal paths. It depends only on the field times the path. A mean is over fields and currents along x, y and z. These values have no lab check.", "transverse_mean": {"r²SCAN": {"100 T nm": 1.8, "1000 T nm": 56.0}, "PBEsol": {"100 T nm": 1.8, "1000 T nm": 57.0}, "LAK": {"100 T nm": 1.8, "1000 T nm": 56.0}, "HSE06": {"100 T nm": 1.8, "1000 T nm": 55.0}, "r²SCAN with spin–orbit coupling": {"100 T nm": 2.0, "1000 T nm": 59.0}}, "longitudinal_mean": {"r²SCAN": {"100 T nm": 0.66, "1000 T nm": 16.0}, "PBEsol": {"100 T nm": 0.69, "1000 T nm": 16.0}, "LAK": {"100 T nm": 0.65, "1000 T nm": 16.0}, "HSE06": {"100 T nm": 0.64, "1000 T nm": 16.0}, "r²SCAN with spin–orbit coupling": {"100 T nm": 0.48, "1000 T nm": 12.0}}, "in_r²SCAN_at_100_T_nm": {"field along x": {"current along x": 0.77, "current along y": 2.6, "current along z": 2.5}, "field along y": {"current along x": 1.4, "current along y": 0.52, "current along z": 1.6}, "field along z": {"current along x": 1.4, "current along y": 1.0, "current along z": 0.69}}}, "Fermi_surface": {"r²SCAN": {"rho_lambda_1e-16_ohm_m2": {"along a": 19.8, "along b": 13.4, "along c": 18.8, "mean": 16.8}, "mean_speed_1e5_m_s": 6.56, "ballistic_conductance_1e15_S_m2": {"(001)": 0.413, "(100)": 0.379, "(010)": 0.496, "(110)": 0.459, "(101)": 0.41, "(011)": 0.432, "(111)": 0.431}}, "PBEsol": {"rho_lambda_1e-16_ohm_m2": {"along a": 17.9, "along b": 13.2, "along c": 18.5, "mean": 16.1}, "mean_speed_1e5_m_s": 6.51, "ballistic_conductance_1e15_S_m2": {"(001)": 0.423, "(100)": 0.412, "(010)": 0.511, "(110)": 0.482, "(101)": 0.426, "(011)": 0.443, "(111)": 0.447}}, "LAK": {"rho_lambda_1e-16_ohm_m2": {"along a": 21.7, "along b": 13.8, "along c": 19.2, "mean": 17.6}, "mean_speed_1e5_m_s": 6.45, "ballistic_conductance_1e15_S_m2": {"(001)": 0.403, "(100)": 0.349, "(010)": 0.48, "(110)": 0.438, "(101)": 0.395, "(011)": 0.42, "(111)": 0.414}}, "HSE06": {"rho_lambda_1e-16_ohm_m2": {"along a": 21.2, "along b": 13.3, "along c": 18.6, "mean": 17.1}, "mean_speed_1e5_m_s": 7.49, "ballistic_conductance_1e15_S_m2": {"(001)": 0.414, "(100)": 0.36, "(010)": 0.495, "(110)": 0.45, "(101)": 0.409, "(011)": 0.431, "(111)": 0.427}}, "r²SCAN with spin–orbit coupling": {"rho_lambda_1e-16_ohm_m2": {"along a": 21.5, "along b": 15.2, "along c": 20.7, "mean": 18.7}, "mean_speed_1e5_m_s": 6.06, "ballistic_conductance_1e15_S_m2": {"(001)": 0.374, "(100)": 0.344, "(010)": 0.44, "(110)": 0.416, "(101)": 0.372, "(011)": 0.391, "(111)": 0.39}}}, "at_0_K": {"Hall_coefficient_1e-10_m3_C": {"r²SCAN": {"equal_mean_free_paths": {"field along a": 8.93, "field along b": 3.5, "field along c": 5.21, "mean": 5.88}, "equal_relaxation_times": {"field along a": 7.14, "field along b": 4.61, "field along c": 5.02, "mean": 5.59}}}, "largest_change_of_a_component_with_finer_meshes_and_sheets_in_r²SCAN": {"equal_mean_free_paths": {"1e-10_m3_C": 0.018, "percent_of_the_largest_component": 0.2}, "equal_relaxation_times": {"1e-10_m3_C": 0.016, "percent_of_the_largest_component": 0.2}}}, "copper_calculated_likewise": {"Hall_coefficient_at_295_K_1e-10_m3_C": {"with_the_phonons'_scattering": {"r²SCAN": -0.399, "PBEsol": -0.389, "RPBE": -0.477}, "equal_mean_free_paths": {"r²SCAN": -0.357, "PBEsol": -0.358, "LAK": -0.35, "HSE06": -0.375}, "equal_relaxation_times": {"r²SCAN": -0.452, "PBEsol": -0.453, "LAK": -0.444, "HSE06": -0.472}}, "transverse_magnetoresistance_at_100_T_nm_percent": {"r²SCAN": 0.027, "PBEsol": 0.027, "LAK": 0.027, "HSE06": 0.028}}, "structure_in_r²SCAN": {"conventional_cell": {"lengths_A": [5.7608, 6.2268, 2.9636], "angles_deg": [90.0, 90.0, 90.0]}, "primitive_vectors_A": [[5.7608, 0.0, 0.0], [0.0, 6.2268, 0.0], [0.0, 0.0, 2.9636]], "fractional_sites": [["Pt", 0.0, 0.0, 0.0], ["Pt", 0.5, 0.5, 0.5], ["Ge", 0.1681, 0.3731, 0.0], ["Ge", 0.8319, 0.6269, 0.0], ["Ge", 0.3319, 0.8731, 0.5], ["Ge", 0.6681, 0.1269, 0.5]]}, "run_times": ["r²SCAN relaxation of the crystal, with a search for lower electronic states, in our DFT code (6 atoms): 142 s on 32 vCPUs (Intel Xeon).", "r²SCAN Fermi sheets at 295 K, with their orbits in a magnetic field, in our DFT code (6 atoms): 113 s on 16 vCPUs (AMD EPYC 9R45).", "r²SCAN Fermi sheets at 0 K, with their orbits in a magnetic field, in our DFT code, 2 runs (6 atoms): 64 to 79 s each on 16 vCPUs (Intel Xeon).", "PBEsol Fermi sheets at 295 K, with their orbits in a magnetic field, in our DFT code (6 atoms): 185 s on 16 vCPUs (Intel Xeon).", "LAK Fermi sheets at 295 K, with their orbits in a magnetic field, in our DFT code (6 atoms): 308 s on 16 vCPUs (AMD EPYC 9755).", "HSE06 Fermi sheets at 295 K, with their orbits in a magnetic field, in our DFT code, in which at least one calculation stopped for want of memory: 115 s on 16 vCPUs (AMD EPYC 9755).", "HSE06 Fermi sheets at 295 K, with their orbits in a magnetic field, in our DFT code (6 atoms): 38 s on 16 vCPUs (Intel Xeon).", "r²SCAN with spin–orbit coupling Fermi sheets at 295 K, with their orbits in a magnetic field, in our DFT code, in which at least one calculation stopped for want of memory: 109 s on 16 vCPUs (AMD EPYC).", "r²SCAN with spin–orbit coupling Fermi sheets at 295 K, with their orbits in a magnetic field, in our DFT code (6 atoms): 68 s on 16 vCPUs (AMD EPYC).", "r²SCAN phonons and their Hall coefficient, in our DFT code (6 atoms): 1,603 s on 32 vCPUs (AMD EPYC).", "HSE06 Fermi sheets at 295 K, for the sum over their triangles, in our DFT code (6 atoms): 43 s on 16 vCPUs (AMD EPYC).", "r²SCAN with spin–orbit coupling Fermi sheets at 295 K, for the sum over their triangles, in our DFT code (6 atoms): 98 s on 16 vCPUs (Intel Xeon)."]}